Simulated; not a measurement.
{"formula": "OsClF3", "space_group": "P-1", "property": "band gap", "method": {"name": "HSE06, without phonons or spin–orbit coupling", "program": "dft", "known_error": "In our one test on a magnet of a 4d or 5d metal HSE06's gap was about 2 eV wider than the measured one, and in 44 magnetic insulators of 3d metals it missed by 0.7 eV on average."}, "notes": ["Whether the gap is direct is judged in the zone of the magnetic cell, which is twice as large as the crystal's primitive cell and folds its bands.", "Spin–orbit coupling, which is left out, may change this gap.", "An atomic sphere holds only a third to three quarters of a 4d or 5d ion's spin.", "The remaining notes are on the crystal's structure and ground state.", "The magnetic orders were compared without spin–orbit coupling, which is strong on Os, and can change which is lowest.", "r²SCAN+rVV10 can choose the wrong magnetic order, or give one to a crystal that really has none."], "caution": "The crystal's structure or ground state is in some doubt; see the notes after the results.", "values": {"band_gap_eV": 2.31, "gap_type": "indirect, but nearly direct", "least_direct_gap_eV": 2.33, "band_gap_with_spin_orbit_eV": null, "sizes_of_the_largest_moments_within_atomic_spheres_μB": {"Os": 0.8, "Cl": 0.13, "F": 0.12}}, "structure": {"cell": {"a": 5.347, "b": 5.421, "c": 5.849, "alpha": 95.35, "beta": 102.18, "gamma": 92.27}, "sites": [["Os", "2i", 0.2071, 0.0524, 0.0747], ["Cl", "2i", 0.1785, 0.2716, 0.4017], ["F", "2i", 0.2311, 0.3371, 0.9224], ["F", "2i", 0.2845, 0.7753, 0.2366], ["F", "2i", 0.352, 0.8815, 0.8262]], "relaxed_in": "r²SCAN+rVV10", "starting_structure": "a calculated one from the Alexandria database"}, "ground_state": {"method": "r²SCAN+rVV10", "program": "dft", "energy_above_hull_meV_per_atom": 29, "band_gap_eV": 1.17, "band_gap_with_spin_orbit_eV": 1.11, "magnetic_order": "antiferromagnetic"}, "notes_on_the_results": {"notes": ["HSE06 with spin–orbit coupling isn't set up here for magnets. The change that the coupling makes in r²SCAN+rVV10 would leave a gap of 2.25 eV, but what it does to this partly filled shell there needn't hold in HSE06.", "The remaining notes are on the crystal's structure and ground state.", "The crystal's relaxation moved far from the starting structure."]}, "run_times": {"this_property": ["HSE06 single point with band energies (20 atoms, 3×3×3 k-mesh, bands at 10 k-points, spin-polarised): 2.2 min on 16 vCPUs (Intel Xeon)."]}}